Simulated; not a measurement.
{"formula": "K6CuSi2O8", "space_group": "P-1", "property": "pair of antisites", "of": {"defect": "two of Cu, K and Si on each other's sites", "charge": 0}, "method": {"name": "r²SCAN supercell, relaxed in a fixed cell", "program": "dft", "known_error": "It wasn't checked against measurement; in our tests larger cells changed it by up to 0.52 eV, and may change it by more where the two atoms aren't neighbours or leave their sites."}, "notes": ["Only the neutral defect was calculated, though in a crystal with a gap a charged one may cost less.", "An element's sites are numbered in the order in which the structure lists them.", "The remaining notes are on the crystal's structure and ground state.", "r²SCAN can choose the wrong magnetic order, or give one to a crystal that really has none."], "caution": "The crystal's structure or ground state is in some doubt; see the notes after the results.", "structure": {"cell": {"a": 6.17, "b": 6.675, "c": 7.499, "alpha": 83.28, "beta": 87.48, "gamma": 69.87}, "sites": [["K", "2i", 0.1996, 0.1953, 0.5255], ["K", "2i", 0.2738, 0.3137, 0.0597], ["K", "2i", 0.3462, 0.6701, 0.3347], ["Cu", "1a", 0, 0, 0], ["Si", "2i", 0.2186, 0.7399, 0.7685], ["O", "2i", 0.0191, 0.0423, 0.2526], ["O", "2i", 0.1677, 0.5318, 0.7144], ["O", "2i", 0.254, 0.7291, 0.9895], ["O", "2i", 0.4363, 0.7754, 0.6579]], "relaxed_in": "r²SCAN", "starting_structure": "a calculated one from the Materials Project"}, "values": {"energy_to_exchange_two_nearby_atoms_eV": null}, "ground_state": {"method": "r²SCAN", "program": "dft", "energy_above_hull_meV_per_atom": 0, "magnetic_order": "antiferromagnetic"}, "notes_on_the_results": {"notes": ["Its energy isn't settled. It changes the moments of atoms over 5.1 Å away by up to 0.6 μB, so the supercell has left the crystal's magnetic state. In a supercell of 68 atoms that repeats every 10.1 Å, the calculation gave 2.81 eV for the exchange of Cu–K2 (3.19 Å). A lone swap's energy in this crystal may be very different, so nothing here counts as a value.", "The remaining notes are on the crystal's structure and ground state.", "Without a U, the gap in r²SCAN of a compound with moments on an open d shell can be several times too narrow."]}, "run_times": {"this_property": ["The learned potential PET-OMat, relaxations of a supercell with an antisite pair, 2 runs (68 atoms): 95 s (1 defect position) and 2.6 min (11 defect positions) on 16 vCPUs (AMD EPYC).", "r²SCAN relaxation in a fixed cell, 9 runs (68 atoms, 8 k-points, spin-polarised): from 50 s (7 steps) to 5.7 min (15 steps) on 16 vCPUs, summing to 26 min.", "r²SCAN single point, 24 runs (spin-polarised): from 14 s (34 atoms, 16 k-points) to 2.5 min (68 atoms, 18 k-points) on 16 vCPUs, summing to 23 min.", "Together these used 14 vCPU-hours.", "Its runs, timed or not, include those on the perfect crystal."]}}